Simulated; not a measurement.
{"formula": "SrTiO3", "space_group": "I4/mcm", "property": "point defect", "of": {"defect": "N on O's site", "site": ["O", "4a", 0, 0, 0.25]}, "method": {"name": "r²SCAN supercell at one k-point, searched from several starting structures in PBEsol, relaxed in VASP, given its energies by single points in our DFT code, corrected for its size, and set against HSE06's band edges", "program": "VASP 6.6.1 for the supercells' structures, with our DFT code for their energies, our DFT code for the band edges and the permittivity, and pydefect 0.10.1 for the correction", "known_error": "Twenty-four acceptors' levels were 0.26 eV from measured ones on average, and mostly too deep; formation energies were 0.5 eV off for Schottky and Frenkel pairs, nearly all in halides, and a like calculation of neutral oxygen vacancies was 0.8 eV off. All those tests but the oxygen vacancies' had VASP's energies for the supercells, and not our DFT code's. The cells weren't relaxed again in our DFT code, which would usually change the energies only slightly. A capture's relaxation and emission peak are more sensitive to that."}, "notes": ["The remaining notes are on the crystal's structure and ground state.", "The gap in r²SCAN is typically 20 to 30% too narrow, by our tests."], "caution": "Some of these results are doubtful; see the notes after them.", "structure": {"cell": {"a": 5.518, "c": 7.827}, "sites": [["Sr", "4b", 0, 0.5, 0.25], ["Ti", "4c", 0, 0, 0], ["O", "4a", 0, 0, 0.25], ["O", "8h", 0.2333, 0.7333, 0]], "relaxed_in": "r²SCAN", "starting_structure": "a calculated one from the Materials Project"}, "values": {"host_band_gap_eV": 3.39, "stable_charges": null, "transition_levels": [{"charges": "+3/+2", "above_valence_band_eV": null, "below_conduction_band_eV": null}, {"charges": "+2/+1", "above_valence_band_eV": null, "below_conduction_band_eV": null}, {"charges": "+1/-1", "above_valence_band_eV": null, "below_conduction_band_eV": null}], "formation_energy_with_fermi_level_at_valence_band_top_eV": {"+3": null, "+2": null, "+1": null, "0": 2.24, "-1": 3.62}, "formation_energy_with_fermi_level_in_mid_gap_eV": null, "growth_for_these_energies": {"favours_the_defect": "most", "chemical_potentials_from_elements_at_0_K_eV": {"N": -1.03, "O": -4.1}, "in_equilibrium_with": ["N₂ gas at 1000 K and 1 bar", "solid Sr₄Ti₃O₁₀ from the Materials Project", "solid TiN from the Materials Project"]}, "unpaired_electrons": {"+3": null, "+2": null, "+1": 0, "-1": 0}, "capture_of_a_carrier": {"charge_before": 0, "captures": "electron", "zero_phonon_line_eV": 2.01, "relaxation_energy_eV": 1.05, "mean_phonon_energy_meV": 62, "huang_rhys_factor": 17.0, "classical_barrier_to_nonradiative_capture_eV": 0.22, "emission_peak_if_radiative_eV": 0.96, "emission_width_at_300_K_eV": 0.66}}, "ground_state": {"method": "r²SCAN", "program": "our DFT code", "energy_above_hull_meV_per_atom": 0, "magnetic_order": "none"}, "notes_on_the_results": {"notes": ["By its imaginary polar vibration the perfect crystal would distort at 0 K, and these numbers are for the undistorted form.", "Charges from +3 to −1 were calculated, in a supercell of 60 atoms whose images lie 9.6 Å apart. There, at one mean-value k-point, away from Γ, VASP relaxed 16 defect structures with PBEsol, and then, with r²SCAN, the best at each charge that the defect held. A relaxation stops, often at its first step in the second functional, once it is predicted to gain under 4 meV more in the first or 8 meV in the second, and that gain is counted. One that runs out of steps may have up to 50 meV left. The size correction (after Kumagai and Oba) uses a static permittivity taken as over 200. In our DFT code's perturbation theory with r²SCAN a polar vibration is imaginary, at 88i cm⁻¹, so the crystal has no static permittivity of its own, and that vibration is taken as real and very soft. Of two sites it is on the one that is lowest at a charge of −1, by 0.01 eV in PBEsol. Its other charges were started only there, and on another site its levels may differ.", "Aligned by the mean electrostatic potential, HSE06's valence-band top lies 0.70 eV below r²SCAN's, and its conduction-band bottom 0.40 eV above r²SCAN's, whose gap is 2.29 eV with the supercell's settings. Unless it is said below, a deep level stays put while those edges move, so its depth changes by that edge's shift.", "The formation energies and levels are from single points in our DFT code with r²SCAN, at the same k-point, on the structures that VASP relaxed: the perfect cell's and the defect's at charges of +3, +2, +1, 0 and −1. The elements' energies are our DFT code's too, as the chemical potentials are. The structures, the spins, the orbitals that decide which states count and the relaxation that follows a capture are VASP's. So are r²SCAN's own gap and band edges above.", "At a charge of −1, it has 2 Ti at 1.87 Å, where O had 2 Ti at 1.96 Å. At a charge of +2, with one unpaired electron and 56% of the atoms' spin on one N, it has 1 O at 1.36 Å and 2 Ti at 2.07 to 2.15 Å, where O had 2 Ti at 1.96 Å, and one O atom has moved 1.4 Å towards the defect's site. At a charge of +3, with two unpaired electrons and 80% of the atoms' spin on one N and one O, it has 1 O at 1.28 Å, where O had 2 Ti at 1.96 Å (of which 2 Ti are now 2.22 Å away), and lies 0.3 Å off the site, and one O atom has moved 1.3 Å towards the defect's site.", "At a charge of 0 the defect can capture an electron from the conduction-band bottom, which frees 2.01 eV. The atoms then move, by 1.8 amu^½ Å in mass-weighted distance, and give 1.05 eV to phonons, so the emission peaks at 0.96 eV. Of that relaxation, 0.36 eV is the correction for the cell's size, mostly for the ions' polarisation beyond it. The motion and its forces are only those within the cell. By the forces that set off that motion, the phonons' mean energy is 62 meV, and so the Huang–Rhys factor is 17. That makes the band 0.60 eV wide at half its height in the cold, and 0.66 eV at 300 K. The two states' parabolas cross 0.22 eV up, which is the classical barrier to capture without light. Any error in HSE06's gap passes into these energies. This capture is at the level (0/−1), 1.38 eV above the valence-band top and 2.01 eV below the conduction-band bottom. That isn't among the levels above, since the state at a charge of 0 misses being stable by 0.14 eV where it comes nearest. In that state, with one unpaired electron and 58% of the atoms' spin on one N, it has 2 Ti at 1.98 Å, where O had 2 Ti at 1.96 Å. Stiff modes rule the phonons' mean energy, so the Huang–Rhys factor is a lower bound. In our tests in GaN, this method's emission peaks were 0.15 to 0.9 eV too low.", "The closed shell at a charge of +1 came out unstable beside a stable open one, from whose structure it wasn't started. So a lower form or spin of it may have been missed, and its energy and levels aren't settled. That charge may be the lowest in mid-gap, so the energy there isn't settled.", "These numbers aren't settled, and are only for information. With the Fermi level at the valence-band top, the formation energy came out at 0.97 eV at a charge of +1.", "N₂ and O₂ are taken as no richer than at 1000 K and 1 bar, and all else is at 0 K. With the Fermi level near enough to the valence-band top its energy is below zero, so it would form until it had pushed the Fermi level back.", "Its structure at a charge of +1 isn't described here, and may differ by bonds that are broken or made. No charge more positive than +3 was calculated, though it may reach one, so a level may be missing, and the formation energy too high. Each charge's spin was chosen in PBEsol, at a k-point that splits degenerate levels, so a higher one may be the true one. Only the nearest neighbours are listed, so longer bonds may be left out. In such a compound of Ti, HSE06's gap may be too wide as well as too narrow, and the levels' depths err with it. The edges' error also passes into the formation energies of charged states, and of those with a shallow or localised carrier.", "With two or more holes, this defect may have a lower structure than the search found, since the atoms around it can then bond or move in more ways than were tried. So the values that this is likeliest to change aren't given, and the others are for the structures that were found."]}, "run_times": {"this_property": ["Our DFT code, r²SCAN single point, 8 runs: from 5 s (10 atoms, 75 k-points) to 66 s (60 atoms, 1 k-point, spin-polarised, charged cell) on 4 vCPUs, summing to 4.7 min.", "Our DFT code, HSE06 single point with band energies (10 atoms, 75 k-points, bands at 3 k-points): 20 s on 16 vCPUs (AMD EPYC).", "Our DFT code, r²SCAN single point with band energies (10 atoms, 6×6×6 k-mesh, bands at 4 k-points): 7 s on 4 vCPUs (AMD EPYC).", "Our DFT code, r²SCAN DFPT Γ-point phonons, permittivity and Born charges with their ground state (10 atoms, 5×5×5 k-mesh, further k-points of its own for the field's response): 16 s on 16 vCPUs (AMD EPYC).", "pydefect, finite-size charge corrections, 19 runs: 2 to 4 s each on 4 vCPUs (AMD EPYC), summing to 47 s.", "Its runs, timed or not, include those on the perfect crystal, and any on an element, but not those behind its hull of competing phases."]}}